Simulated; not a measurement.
{"title": "Co-reactant's ligand exchange, on amorphous InGaZnO₄ with 6.9 OH per nm²: first ZrCl₄ binds at O–H and loses Cl as HCl; and in this step H₂O replaces the grafted group's Cl with OH, releasing HCl", "sort": "co-reactant's ligand exchange", "process": "Steps of this sort occur in a co-reactant's half-cycle of atomic layer deposition. These molecules and this surface are one of many combinations that were calculated for comparison, and need not be a working process.", "equation": "O–ZrCl₃* + H₂O → O–ZrCl₂(OH)* + HCl", "notation": "A star marks what is bound to the surface. The atoms before a grafted atom count the surface's hydrogens that its ligands have taken, and it may be bonded to more.", "surface": "amorphous InGaZnO₄ with 6.9 OH per nm², carrying the product of O–H* + ZrCl₄ → O–ZrCl₃* + HCl. As first prepared, its Zr atom was bonded to one O and one OH of the face's own", "molecules": ["ZrCl₄, zirconium tetrachloride", "H₂O, water", "HCl, hydrogen chloride"], "series": [{"series": "on several surfaces: first ZrCl₄ binds at X–H and loses Cl as HCl; and in this step H₂O replaces the grafted group's Cl with OH, releasing HCl", "what_changes": "the surface", "here": "amorphous InGaZnO₄ with 6.9 OH per nm²"}, {"series": "on amorphous InGaZnO₄ with 6.9 OH per nm²: first MCl₄ binds at O–H and loses Cl as HCl; and in this step H₂O replaces the grafted group's Cl with OH, releasing HCl", "what_changes": "the central atom M", "here": "Zr"}, {"series": "on amorphous InGaZnO₄ with 6.9 OH per nm²: first ZrL₄ binds at O–H and loses L as HL; and in this step H₂O replaces the grafted group's L with OH, releasing HL", "what_changes": "the ligand L", "here": "Cl"}], "method": {"slab": "The slab was cut from a glass that the learned potential PET-MAD-S 1.6 quenched from the melt, and that r²SCAN+rVV10 relaxed to zero stress. Its lower part is held, and carries three split water molecules. That potential placed the water, and annealed the slab, and r²SCAN+rVV10 then chose among several forms. This is one patch of 1.2 nm² of one glass, whose sites differ from each other and from other patches'. For this record DFT relaxed all but the 49 held atoms of the slab's 108 (Ga₁₂In₁₂Zn₁₂ZrH₁₃O₅₅Cl₃), in a periodic cell of 10.83 by 10.76 Å at 88° (1.16 nm²) that is 27.5 Å high.", "dft": "Plane-wave PAW DFT in our DFT code, with a cutoff of 540 eV (around which the plane waves fade out), the Γ point alone, Gaussian smearing of 0.01 eV and a dipole correction. Each gas is one molecule in a box, at the same cutoff. Structures were converged on r²SCAN+rVV10's own forces, to 0.03 eV/Å unless a doubt says otherwise, by our optimiser, in which a learned potential only chooses the next point. Each energy is then a single point with a search for lower electronic states, magnetic ones included. The values in HSE06-D3(BJ), rev-vdW-DF2, RPBE and ωB97M-V are such single points on r²SCAN+rVV10's structures, and not those methods' own minima or saddles. RPBE has no dispersion term, so can put a state that dispersion binds, as it does a large adsorbed molecule, far too high.", "search": "Paths were searched with the potential PET-MAD (PET-MAD-S 1.6, learned from r²SCAN without spin), with D3(BJ) added. From 10 choices of reacting atoms it relaxed 240 poses with the bonds half made, tried to climb from 39 of them to saddles, and drove the bonds from 20 other starts, and found 9 paths, repeats included. The choices were of these sorts: at the grafted Zr, with the molecule's hydrogen going straight to the Cl; at the grafted Zr, with the molecule's proton passed on by an OH bonded to one In and one Zr; at the grafted Zr, with the molecule's proton passed on by an OH bonded to one Ga and one In; at the grafted Zr, with the molecule's proton passed on by an OH bonded to two Zn. A second learned potential made 181 further searches for saddles and relaxed 200 poses of the adsorbed gas. 6 of the lowest paths were then tried in DFT. The record gives one that runs downhill from the gas if there is one, and otherwise the lowest, preferring those without side reactions. Each saddle has a negative curvature in DFT, and was followed down on both sides. A lower path, or another reaction altogether, may exist. Any barrier between the gas and the path's start wasn't searched for in DFT.", "zero_point_terms": "They are harmonic, from the vibrations of 10 atoms at and around the reacting bonds, with all the others held. Each is for r²SCAN+rVV10's own states, and needn't suit a method whose value is between others.", "warnings": "The optimiser's points go through the program's interface for dynamics, which can warn of a trajectory's energy whenever the search jumps to an unrelated structure. A real change of electronic state at a given structure shows against its single point, and is then listed as a doubt."}, "known_errors": ["This sort of step missed our check against measurements. Against 4 measured apparent activation energies, of silanes with silica's OH and of water with Al–CH₃, with zero-point terms added, r²SCAN+rVV10 was off by 0.27 eV on average (31% of their mean size), and too low in 2. On the same structures the error was 0.26 eV (30%) in HSE06-D3(BJ), 0.28 eV (33%) in rev-vdW-DF2, 0.48 eV (56%) in RPBE. Of 5 differences over 0.3 eV between those cases, r²SCAN+rVV10 had the right sign in 3, and was off by 0.45 eV (55%) on average. One reference was measured in supercritical CO₂, and one is our slope through two measured rates. No barrier of a metal precursor, or on a nitride, was checked. As a rough test of energies, one molecule's ligand exchanges in r²SCAN+rVV10 released this share of a whole cycle's measured heat, which includes the film's condensation: 72% for Al₂O₃.", "In 97 random steps of this kind, searched with one potential, a second search with twice the tries found a path more than 0.1 eV lower, or one with no barrier, in 16, where barriers averaged 0.9 eV. Three slower ones hadn't ended, and neither search can find a mechanism that wasn't among its routes.", "On our structures, mostly of non-metals, VASP's single points repeated 133 of r²SCAN+rVV10's barriers to 0.008 eV on average (1% of their mean size), and 159 reaction energies to 0.012 eV (1%). A finer k-mesh moved such values by under 0.01 eV on average (under 1%), and by 0.17 eV at most.", "Energies are electronic ones, extrapolated to no smearing, with no zero-point, thermal or entropy terms and no spin–orbit coupling. They hold for this slab and coverage, and the slab's size wasn't varied for this case."], "doubts": ["Some of these results are doubtful; see the notes after them."], "reacting_bonds": {"site_and_mechanism": "at the grafted Zr, with the molecule's hydrogen going straight to the Cl", "bonds_to_form": ["H110–Cl106", "Zr105–O109"], "bonds_to_break": ["O109–H110"], "bonds_free_to_break_or_stay": ["Zr105–Cl106"]}, "outcome": "One saddle was found on the path. The path's largest rise is from the adsorbed complex to the products apart.", "values": [{"quantity": "barrier", "definition": "The energy of the saddle less that of the adsorbed complex. The path itself starts 0.42 eV above the latter, and no barrier between those two was calculated.", "eV": {"r²SCAN+rVV10": 1.14, "HSE06-D3(BJ)": 1.22, "rev-vdW-DF2": 1.05, "RPBE": 0.95, "ωB97M-V": 1.04}, "agreement": "The slab's 4 methods with dispersion span 0.18 eV, or 16% of r²SCAN+rVV10's value.", "zero_point_term_to_add_eV": {"r²SCAN+rVV10": -0.13}}, {"quantity": "saddle's energy from the gas", "definition": "The energy of the saddle less that of the reactants apart. It's negative where the saddle lies below the gas's level.", "eV": {"r²SCAN+rVV10": 0.22, "HSE06-D3(BJ)": 0.29, "rev-vdW-DF2": 0.16, "RPBE": 0.34, "ωB97M-V": 0.2}, "agreement": "The slab's 4 methods with dispersion agree on the sign, and span 0.13 eV, or 59% of r²SCAN+rVV10's value. RPBE, without dispersion, has the same sign as r²SCAN+rVV10.", "zero_point_term_to_add_eV": {"r²SCAN+rVV10": -0.03}}, {"quantity": "reverse barrier", "definition": "The energy of the saddle less that of the path's end.", "eV": {"r²SCAN+rVV10": 0.1, "HSE06-D3(BJ)": 0.15, "rev-vdW-DF2": 0.13, "RPBE": 0.14, "ωB97M-V": 0.1}, "agreement": "The slab's 4 methods with dispersion span 0.05 eV.", "zero_point_term_to_add_eV": {"r²SCAN+rVV10": -0.01}}, {"quantity": "largest rise", "definition": "Each method's own largest rise from one state to a later one, between the reactants and the products, among the states that it calculated. In r²SCAN+rVV10 it's from the adsorbed complex to the products apart.", "eV": {"r²SCAN+rVV10": 1.42, "HSE06-D3(BJ)": 1.47, "rev-vdW-DF2": 1.27, "RPBE": 0.95, "ωB97M-V": 1.25}, "agreement": "The slab's 4 methods with dispersion span 0.22 eV, or 15% of r²SCAN+rVV10's value.", "zero_point_term_to_add_eV": {"r²SCAN+rVV10": -0.18}}, {"quantity": "adsorption energy", "definition": "The energy of the adsorbed complex less that of the reactants apart. It's negative where the gas binds, before it reacts. Only places near the reacting sites were searched.", "eV": {"r²SCAN+rVV10": -0.93, "HSE06-D3(BJ)": -0.93, "rev-vdW-DF2": -0.88, "RPBE": -0.6, "ωB97M-V": -0.84}, "agreement": "The slab's 4 methods with dispersion agree on the sign, and span 0.09 eV, or 10% of r²SCAN+rVV10's value. RPBE, without dispersion, has the same sign as r²SCAN+rVV10.", "zero_point_term_to_add_eV": {"r²SCAN+rVV10": 0.09}}, {"quantity": "reaction energy", "definition": "The energy of the products apart less that of the reactants apart. It's negative where the step releases energy. The surface after was relaxed from this path's end, and may not be in its lowest form.", "eV": {"r²SCAN+rVV10": 0.5, "HSE06-D3(BJ)": 0.54, "rev-vdW-DF2": 0.39, "RPBE": 0.29, "ωB97M-V": 0.41}, "agreement": "The slab's 4 methods with dispersion agree on the sign, and span 0.15 eV, or 30% of r²SCAN+rVV10's value. RPBE, without dispersion, has the same sign as r²SCAN+rVV10.", "zero_point_term_to_add_eV": {"r²SCAN+rVV10": -0.08}}, {"quantity": "reaction energy to the lowest product found", "definition": "The same equation's energy, to the lowest product of a separate search over sites and conformers, which a learned potential proposed and DFT relaxed. No path to that product was calculated. This case's series take this value. Its route or site, before it relaxed: at the grafted Zr, with the molecule's hydrogen going straight to the Cl. In it In63 is bonded to O68, O82, O76, O109, O100 and O72; Zr105 is bonded to O94, O100, O109, Cl106 and Cl108; O109 is bonded to H111, Zr105 and In63. The surface has also rebuilt (O67–Zn73 formed, and Ga58–O67 and Zn73–Cl108 parted), which the value includes.", "eV": {"r²SCAN+rVV10": 0.41, "HSE06-D3(BJ)": 0.49, "rev-vdW-DF2": 0.31, "RPBE": 0.09, "ωB97M-V": 0.36}, "agreement": "The slab's 4 methods with dispersion agree on the sign, and span 0.18 eV, or 44% of r²SCAN+rVV10's value. RPBE, without dispersion, has the same sign as r²SCAN+rVV10."}, {"quantity": "reaction energy before anything leaves", "definition": "The energy of the path's end less that of the reactants apart.", "eV": {"r²SCAN+rVV10": 0.11, "HSE06-D3(BJ)": 0.14, "rev-vdW-DF2": 0.04, "RPBE": 0.2, "ωB97M-V": 0.09}, "agreement": "The slab's 4 methods with dispersion agree on the sign, and span 0.10 eV, or 91% of r²SCAN+rVV10's value. RPBE, without dispersion, has the same sign as r²SCAN+rVV10.", "zero_point_term_to_add_eV": {"r²SCAN+rVV10": -0.03}}, {"quantity": "desorption energy of what leaves", "definition": "The energy of the products apart less that of the path's end. It includes the surface's relaxation afterwards, and no barrier to it was searched for.", "eV": {"r²SCAN+rVV10": 0.38, "HSE06-D3(BJ)": 0.4, "rev-vdW-DF2": 0.35, "RPBE": 0.09, "ωB97M-V": 0.31}, "agreement": "The slab's 4 methods with dispersion agree on the sign, and span 0.09 eV, or 24% of r²SCAN+rVV10's value. RPBE, without dispersion, has the same sign as r²SCAN+rVV10.", "zero_point_term_to_add_eV": {"r²SCAN+rVV10": -0.06}}], "rate_constants": {"about": "log₁₀ of rates in s⁻¹ over one saddle at one site, by harmonic transition-state theory. Each takes its method's energies, and r²SCAN+rVV10's quantum vibrations of the atoms that the zero-point terms cover, with those under 50 cm⁻¹ raised to that. The spread is that of the methods with dispersion. It isn't the whole error, since tunnelling, other paths, anharmonic motion and the other atoms' entropy are left out. None is given where a barrier is too low for the theory, or from a molecule that the method binds by under 3kT. They haven't been checked against measurements, and aren't rates of growth or etching.", "tables": [{"of": "From the gas over the saddle. It's for a free site and an ideal gas at 1 Torr, and holds while adsorbed molecules mostly desorb again. None is given where they would mostly fill the site. The products lie above this saddle, so the whole step can be far slower.", "rates": [{"celsius": 200, "log10_per_second": {"r²SCAN+rVV10": 1.1, "HSE06-D3(BJ)": 0.4, "rev-vdW-DF2": 1.7, "RPBE": -0.2, "ωB97M-V": 1.3}, "spread_in_decades": 1.3}, {"celsius": 300, "log10_per_second": {"r²SCAN+rVV10": 1.5, "HSE06-D3(BJ)": 0.9, "rev-vdW-DF2": 2.0, "RPBE": 0.4, "ωB97M-V": 1.7}, "spread_in_decades": 1.1}, {"celsius": 400, "log10_per_second": {"r²SCAN+rVV10": 1.8, "HSE06-D3(BJ)": 1.3, "rev-vdW-DF2": 2.2, "RPBE": 0.9, "ωB97M-V": 2.0}, "spread_in_decades": 0.9}]}, {"of": "From the adsorbed complex over the saddle. The molecule can desorb instead, so this doesn't rank gases by how readily they react. The products lie above this saddle, so the whole step can be far slower.", "rates": [{"celsius": 100, "log10_per_second": {"r²SCAN+rVV10": -0.6, "HSE06-D3(BJ)": -1.6, "rev-vdW-DF2": 0.7, "RPBE": 2.1, "ωB97M-V": 0.8}, "spread_in_decades": 2.4}, {"celsius": 200, "log10_per_second": {"r²SCAN+rVV10": 2.4, "HSE06-D3(BJ)": 1.6, "rev-vdW-DF2": 3.4, "RPBE": 4.5, "ωB97M-V": 3.5}, "spread_in_decades": 1.9}, {"celsius": 300, "log10_per_second": {"r²SCAN+rVV10": 4.3, "HSE06-D3(BJ)": 3.7, "rev-vdW-DF2": 5.2, "RPBE": 6.1, "ωB97M-V": 5.3}, "spread_in_decades": 1.6}, {"celsius": 400, "log10_per_second": {"r²SCAN+rVV10": 5.7, "HSE06-D3(BJ)": 5.2, "rev-vdW-DF2": 6.5, "RPBE": 7.2, "ωB97M-V": 6.5}, "spread_in_decades": 1.3}]}, {"of": "Backwards from the path's end over the saddle. The molecule can desorb instead, so this doesn't rank gases by how readily they react.", "rates": [{"celsius": 100, "log10_per_second": {"r²SCAN+rVV10": 11.0, "HSE06-D3(BJ)": 10.4, "rev-vdW-DF2": 10.7, "RPBE": null, "ωB97M-V": 11.0}, "spread_in_decades": 0.6}, {"celsius": 200, "log10_per_second": {"r²SCAN+rVV10": 11.3, "HSE06-D3(BJ)": 10.8, "rev-vdW-DF2": 11.1, "RPBE": null, "ωB97M-V": 11.3}, "spread_in_decades": 0.5}, {"celsius": 300, "log10_per_second": {"r²SCAN+rVV10": 11.5, "HSE06-D3(BJ)": 11.1, "rev-vdW-DF2": 11.3, "RPBE": null, "ωB97M-V": 11.5}, "spread_in_decades": 0.4}, {"celsius": 400, "log10_per_second": {"r²SCAN+rVV10": 11.6, "HSE06-D3(BJ)": 11.3, "rev-vdW-DF2": 11.4, "RPBE": null, "ωB97M-V": 11.6}, "spread_in_decades": 0.3}]}]}, "notes": ["The search met a form of the surface 0.11 eV below the one that it began from, and energies count from the lower. A state that doesn't share that form may be too high by about as much."], "states": {"about": "All of these are r²SCAN+rVV10's, unless a key names another method. An atom's number is its place in the cell, and a bonded neighbour is any atom within about 1.3 times the sum of the covalent radii, which at a saddle can be a mere contact. Energies count from the surface before the step, with any arriving gas far away. An imaginary wavenumber is from DFT's curvature along a direction that the optimiser's model gave, so its size is a lower limit. Stiff vibrations are the harmonic ones above 1300 cm⁻¹, of the atoms around the reacting bonds alone. A slab's gap and edges are those of the whole thin slab at its k-points, surface states and underside included, so they aren't the material's own. Where a molecule has no bound empty level, its LUMO is a state of its box. The dipole is the whole cell's, and is positive where its positive end is on top.", "in_order": [{"state": "the surface before the step", "is": "a minimum", "lengths_Å": {"Zr105–Cl106": 2.35}, "stiff_vibrations_per_cm": [2492], "bonded_neighbours_Å": {"Zr105": "O94 1.92, O100 2.01, Cl106 2.35, Cl108 2.56, Cl107 2.58", "Cl106": "Zr105 2.35"}, "bader_charges_e": {"Zr105": 2.49, "Cl106": -0.63}, "gap_eV": {"r²SCAN+rVV10": 2.26, "HSE06-D3(BJ)": 3.4}, "band_edges_from_the_vacuum_eV": {"r²SCAN+rVV10": {"highest_filled": -7.15, "lowest_empty": -4.9}, "HSE06-D3(BJ)": {"highest_filled": -7.97, "lowest_empty": -4.57}}, "dipole_e_Å": -0.96}, {"state": "the arriving gas", "is": "a molecule of H₂O", "lengths_Å": {"O109–H110": 0.96}, "stiff_vibrations_per_cm": [1642, 3811, 3913], "bonded_neighbours_Å": {"O109": "H110 0.96, H111 0.96", "H110": "O109 0.96"}, "bader_charges_e": {"O109": -1.13, "H110": 0.57}, "homo_lumo_gap_eV": {"r²SCAN+rVV10": 7.22, "HSE06-D3(BJ)": 7.97}}, {"state": "the adsorbed complex", "is": "a minimum off the path, the lowest that was found with the gas whole, which may lie at another site", "energy_eV": -0.93, "lengths_Å": {"O109–H110": 0.99, "O109–H104": 1.57, "H110–O66": 1.66}, "stiff_vibrations_per_cm": [1663, 2450, 3176, 3865], "bonded_neighbours_Å": {"O66": "H101 0.98, Ga81 1.80", "H104": "O76 1.01", "O109": "H111 0.96, H110 0.99", "H110": "O109 0.99"}, "bader_charges_e": {"O66": -1.27, "H104": 0.67, "O109": -1.22, "H110": 0.65, "sum over the atoms from the gas": 0.02}, "gap_eV": {"r²SCAN+rVV10": 2.26, "HSE06-D3(BJ)": 3.4}, "dipole_e_Å": -0.87}, {"state": "the path's start", "is": "a minimum", "energy_eV": -0.51, "lengths_Å": {"H110–Cl106": 2.6, "Zr105–O109": 2.29, "O109–H110": 0.97, "Zr105–Cl106": 2.44}, "other_bonds_since_the_reactants": "O67–Zn73 formed, and Ga58–O67 and Zn73–Cl108 parted"}, {"state": "the saddle", "is": "a saddle", "energy_eV": 0.22, "lengths_Å": {"H110–Cl106": 1.33, "Zr105–O109": 1.98, "O109–H110": 1.68, "Zr105–Cl106": 3.31}, "angles_deg": {"O109–H110–Cl106": 148, "Zr105–Cl106–H110": 54, "H110–O109–Zr105": 97, "Cl106–Zr105–O109": 60}, "imaginary_wavenumber_per_cm": 33, "stiff_vibrations_per_cm": [2321, 3041, 3878], "bonded_neighbours_Å": {"Zr105": "O94 1.92, O109 1.98, O100 2.08, Cl108 2.44, Cl107 2.66", "Cl106": "H110 1.33", "O109": "H111 0.96, Zr105 1.98", "H110": "Cl106 1.33"}, "bader_charges_e": {"Zr105": 2.57, "Cl106": -0.45, "O109": -1.24, "H110": 0.41}, "gap_eV": {"r²SCAN+rVV10": 2.22, "HSE06-D3(BJ)": 3.35}, "dipole_e_Å": -0.94, "other_bonds_since_the_reactants": "O67–Zn73 formed, and Ga58–O67 and Zn73–Cl108 parted"}, {"state": "the path's end", "is": "a minimum", "energy_eV": 0.11, "lengths_Å": {"H110–Cl106": 1.31, "Zr105–O109": 1.96, "O109–H110": 1.81, "Zr105–Cl106": 4.2}, "stiff_vibrations_per_cm": [2490, 2901, 3884], "bonded_neighbours_Å": {"Zr105": "O94 1.94, O109 1.96, O100 2.06, Cl108 2.45, Cl107 2.61", "Cl106": "H110 1.31", "O109": "H111 0.96, Zr105 1.96", "H110": "Cl106 1.31"}, "bader_charges_e": {"Zr105": 2.57, "Cl106": -0.41, "O109": -1.25, "H110": 0.38}, "gap_eV": {"r²SCAN+rVV10": 2.22, "HSE06-D3(BJ)": 3.35}, "dipole_e_Å": -0.9, "other_bonds_since_the_reactants": "O67–Zn73 formed, and Ga58–O67 and Zn73–Cl108 parted"}, {"state": "the surface after the step", "is": "a minimum", "lengths_Å": {"Zr105–O109": 1.92}, "stiff_vibrations_per_cm": [3065, 3919], "bonded_neighbours_Å": {"Zr105": "O109 1.92, O94 1.94, O100 2.09, Cl108 2.47, Cl107 2.64", "O109": "H111 0.96, Zr105 1.92"}, "bader_charges_e": {"Zr105": 2.57, "O109": -1.23}, "gap_eV": {"r²SCAN+rVV10": 2.23, "HSE06-D3(BJ)": 3.36}, "band_edges_from_the_vacuum_eV": {"r²SCAN+rVV10": {"highest_filled": -6.85, "lowest_empty": -4.62}, "HSE06-D3(BJ)": {"highest_filled": -7.69, "lowest_empty": -4.33}}, "dipole_e_Å": -0.8, "other_bonds_since_the_reactants": "O67–Zn73 formed, and Ga58–O67 and Zn73–Cl108 parted"}, {"state": "the leaving gas", "is": "a molecule of HCl", "lengths_Å": {"H110–Cl106": 1.28}, "stiff_vibrations_per_cm": [2972], "bonded_neighbours_Å": {"Cl106": "H110 1.28", "H110": "Cl106 1.28"}, "bader_charges_e": {"Cl106": -0.29, "H110": 0.29}, "homo_lumo_gap_eV": {"r²SCAN+rVV10": 7.77, "HSE06-D3(BJ)": 8.29}}]}, "structures": {"about": "Positions in Å of the reacting groups and the atoms that hold them, with the vacuum along +z. The slab is periodic in its plane, so two bonded atoms may be printed a cell apart. The minima and saddles are r²SCAN+rVV10's.", "the path's start": "O94 -1.04 -0.58 17.31; O100 0.10 1.97 17.53; Zr105 0.28 0.17 18.56; Cl106 0.68 1.28 20.70; Cl107 2.70 0.67 17.65; Cl108 1.28 -2.05 18.82; O109 -1.48 -0.43 19.89; H110 -1.30 -0.40 20.84; H111 -1.95 -1.24 19.66", "the saddle": "O94 -1.06 -0.58 17.32; O100 0.11 2.01 17.52; Zr105 0.25 0.18 18.51; Cl106 1.48 2.38 20.65; Cl107 2.72 0.68 17.64; Cl108 1.27 -2.00 18.93; O109 -0.71 0.54 20.21; H110 0.35 1.70 20.80; H111 -1.42 0.12 20.69", "the path's end": "O94 -1.14 -0.58 17.35; O100 0.11 1.98 17.44; Zr105 0.27 0.18 18.44; Cl106 0.05 3.96 20.27; Cl107 2.73 0.81 17.82; Cl108 1.26 -2.03 18.80; O109 -0.34 0.86 20.18; H110 -0.15 2.66 20.22; H111 -0.77 0.53 20.97"}, "notes_on_the_results": {"doubts": ["The path's start lies 0.42 eV above the adsorbed complex. No path up to it was converged, so a higher saddle may lie there. Or a much easier way may start from that complex.", "By the path's start, Ga58–O67 parted too. The equation doesn't show that, and the energies include it."]}, "run_times": ["search for the lowest product with the learned potential PET-MAD and D3(BJ), 2 runs (110 to 111 atoms): 443 to 571 s each on 16 vCPUs (AMD EPYC, Intel Xeon).", "first guesses at the step's saddles with the learned potential PET-MAD and D3(BJ), 2 runs (110 to 111 atoms): 383 to 454 s each on 16 vCPUs (AMD EPYC, Intel Xeon).", "relaxations with a learned potential, and not DFT, 3 runs (108 to 111 atoms): 39 to 57 s each on one shared H100.", "checks of the proposed structures with the learned potential PET-MAD and D3(BJ), 3 runs (110 to 111 atoms): 47 to 2,028 s each on 8 vCPUs (AMD EPYC).", "r²SCAN+rVV10 relaxation in our DFT code, with the learned potential PET-MAD choosing the steps, 16 runs (105 to 111 atoms): 47 to 144 s each on 16 vCPUs (AMD EPYC, Intel Xeon).", "r²SCAN+rVV10 single point in our DFT code, with a search for lower electronic states, 19 runs (105 to 111 atoms): 71 to 298 s each on 16 vCPUs (AMD EPYC, Intel Xeon).", "r²SCAN+rVV10 relaxation of a molecule in our DFT code, with the learned potential PET-MAD choosing the steps, 3 runs (2 to 5 atoms): 12 to 21 s each on 8 vCPUs (AMD EPYC).", "r²SCAN+rVV10 single point of a molecule in our DFT code, with a search for lower electronic states, 3 runs (2 to 5 atoms): 15 to 28 s each on 8 vCPUs (AMD EPYC).", "search for the step's paths with the learned potential PET-MAD and D3(BJ) (111 atoms): 5,425 s on 16 vCPUs (Intel Xeon).", "searches for saddles and their ends with a learned potential, and not DFT, 3 runs (111 atoms): 35 to 819 s each on one shared H100.", "turning groups about their bonds, with no energies: 3 s on 4 vCPUs (AMD EPYC).", "r²SCAN+rVV10 search for saddles and their ends in our DFT code, with the learned potential PET-MAD choosing the steps (111 atoms): 3,177 s on 16 vCPUs (Intel Xeon).", "rev-vdW-DF2 single point in our DFT code, with a search for lower electronic states, 2 runs (108 to 109 atoms): 52 to 64 s each on 16 vCPUs (AMD EPYC, Intel Xeon).", "RPBE single point in our DFT code, with a search for lower electronic states, 2 runs (108 to 109 atoms): 34 to 70 s each on 16 vCPUs (AMD EPYC, Intel Xeon).", "HSE06-D3(BJ) single point in our DFT code, with a search for lower electronic states, 2 runs (108 to 109 atoms): 631 to 667 s each on 16 vCPUs (Intel Xeon).", "ωB97M-V single point in our DFT code, with a search for lower electronic states, 2 runs (108 to 109 atoms): 1,606 to 1,795 s each on 16 vCPUs (Intel Xeon).", "rev-vdW-DF2 single point of a molecule in our DFT code, with a search for lower electronic states, 2 runs (2 to 3 atoms): 11 to 18 s each on 8 vCPUs (AMD EPYC, Intel Xeon).", "RPBE single point of a molecule in our DFT code, with a search for lower electronic states, 2 runs (2 to 3 atoms): 6 to 9 s each on 8 vCPUs (AMD EPYC, Intel Xeon).", "HSE06-D3(BJ) single point of a molecule in our DFT code, with a search for lower electronic states, 2 runs (2 to 3 atoms): 12 to 17 s each on 8 vCPUs (AMD EPYC, Intel Xeon).", "ωB97M-V single point of a molecule in our DFT code, with a search for lower electronic states, 2 runs (2 to 3 atoms): 34 to 54 s each on 8 vCPUs (AMD EPYC, Intel Xeon).", "rev-vdW-DF2 single points on 4 structures in our DFT code, with a search for lower electronic states (111 atoms): 330 s on 16 vCPUs (Intel Xeon).", "RPBE single points on 4 structures in our DFT code, with a search for lower electronic states (111 atoms): 323 s on 16 vCPUs (Intel Xeon).", "HSE06-D3(BJ) single points on 4 structures in our DFT code, with a search for lower electronic states (111 atoms): 733 s on 16 vCPUs (AMD EPYC).", "ωB97M-V single points on 4 structures in our DFT code, with a search for lower electronic states (111 atoms): 3,802 s on 16 vCPUs (Intel Xeon).", "r²SCAN+rVV10 force constants by finite differences in our DFT code, 5 runs (108 to 111 atoms): 413 to 1,008 s each on 16 vCPUs (AMD EPYC, Intel Xeon).", "r²SCAN+rVV10 force constants by finite differences in our DFT code, 2 runs (2 to 3 atoms): 35 to 38 s each on 8 vCPUs (AMD EPYC, Intel Xeon)."]}